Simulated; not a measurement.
{"formula": "CaPdIn5", "space_group": "P4/mmm", "property": "orbital make-up of the electronic states", "method": {"name": "r²SCAN, with Löwdin's projections of the states", "program": "our DFT code", "known_error": "In our tests on 61 crystals, our DFT code and VASP agreed within 0.05 eV on a centre and 1 point on a share nine times in ten, but another choice of orbitals often changes a share by 10 to 60% of itself, and typically moves a centre by 0.1 eV, or by 0.3 for an early metal's d and 0.7 for a metal's p."}, "notes": ["Our DFT code projects the states on free atoms' orbitals, made orthogonal by Löwdin's method, and our own script averages over energy, so counts and shares are approximate.", "A shell's centre is the mean energy of the middle 80% of its filled states, over all its element's atoms, and its marks are the means around their 10% and 90% points. Its count includes its share of the bonds, so a formally empty shell has one too.", "Energies are from the Fermi level, and states are counted down to −12 eV, or −17 for In 5s and In 5p. A shell may have gaps between its marks, so its centre is a mean and needn't be a level. Weight in a distant band can pull a mark far out, and the centre too.", "Densities of states are of both spins, and are converged to about 5%, except beside narrow peaks and in dips. Those at the Fermi level are averaged over about 0.1 eV, so beside a steep edge they take in its tail.", "The rest of the states lies in shells that aren't named, such as most elements' outer s, or in no orbital, as between the atoms. Most metals' empty p shells aren't projected on, so their neighbours' counts and shares take in part of that weight.", "The empty d shell of Ca is projected on for the shares, and not for the counts.", "The d shell of Ca is wide enough to take in part of the neighbours' states, so its weight at the Fermi level can be too high.", "These states are calculated without spin–orbit coupling, which would split In 5p."], "structure": {"cell": {"a": 4.707, "c": 7.51}, "sites": [["Ca", "1a", 0, 0, 0], ["Pd", "1b", 0, 0, 0.5], ["In", "1c", 0.5, 0.5, 0], ["In", "4i", 0, 0.5, 0.2983]], "relaxed_in": "r²SCAN", "starting_structure": "a calculated one from the Alexandria database"}, "values": {"filled_shells": {"Pd 4d": {"electrons_per_atom": 9.3, "centre_eV": -3.61, "lower_mark_eV": -4.9, "upper_mark_eV": -2.3}, "In 5s": {"electrons_per_atom": 1.2, "centre_eV": -5.49, "lower_mark_eV": -8.4, "upper_mark_eV": -1.5}, "In 5p": {"electrons_per_atom": 2.1, "centre_eV": -3.11, "lower_mark_eV": -7.1, "upper_mark_eV": -0.6}}, "states_at_the_fermi_level_per_eV_per_atom": 0.35, "mean_states_per_eV_per_atom_in_ranges_from_the_fermi_level": {"−1.5 to 0 eV": 0.38, "−0.3 to 0 eV": 0.34, "0 to 0.3 eV": 0.33, "0 to 1.5 eV": 0.39}, "shares_at_the_fermi_level_percent": {"In 5p": 59, "In 5s": 17, "Ca 3d": 13, "Pd 4d": 7, "the rest": 4}, "states_at_the_fermi_level_per_eV_per_atom_of_its_element": {"Ca 3d": 0.31, "Pd 4d": 0.17, "In 5s": 0.085, "In 5p": 0.29}}, "ground_state": {"method": "r²SCAN", "program": "our DFT code", "energy_above_hull_meV_per_atom": 13, "magnetic_order": "none"}, "notes_on_the_results": {"notes": ["Within 1.5 eV of the Fermi level the density of states, per eV and atom and averaged over about 0.1 eV, is highest (0.49) at +1.00 eV. Within 1.5 eV of the Fermi level it is lowest (0.32) at +1.30 eV."]}, "run_times": {"this_property": ["Our DFT code, r²SCAN single point with density of states, 2 runs (7 atoms, 320 k-points, 1,764-point k-mesh for the density of states): 38 to 48 s each on 4 vCPUs (AMD EPYC).", "Of these, the runs added for the analysis of the shells (methods run: r²SCAN) used 2.5 vCPU-minutes.", "Of these, the runs added for the analysis of the Fermi level (methods run: r²SCAN) used 3.2 vCPU-minutes.", "A calculation may also rest on runs that weren't added for it."]}}